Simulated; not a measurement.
{"formula": "CaCuO2", "space_group": "Cmmm", "property": "Bader charges", "method": {"name": "r²SCAN, with Bader's analysis of the density", "program": "our DFT code", "known_error": "In our tests on over 100 crystals, our DFT code's and VASP's mean charges of an element differed by 0.01 e in the median, and by about 0.3 e at most, in perchlorates, where our DFT code's match a calculation with all the electrons."}, "notes": ["A Bader charge is not an oxidation state: in a salt it's usually smaller, and in an alloy it also counts how the atoms share the space.", "Our own script averages the atoms' charges, and gives any maximum of the density on a bond between two like atoms of a non-metal or metalloid to those atoms.", "The remaining notes are on the crystal's structure and ground state.", "The crystal's relaxation began in space group P2_12_12 with 16 atoms in the primitive cell, and ended within 0.03 Å of the higher symmetry of space group Cmmm.", "A real form can lie above another if it is made at high pressure or temperature. DFT can also misrank two forms, as r²SCAN puts rutile above anatase, and hcp Co above bcc.", "r²SCAN can choose the wrong magnetic order, or give one to a crystal that really has none."], "caution": "The crystal's structure or ground state is in some doubt; see the notes after the results.", "values": {"mean_charges_e": {"Ca": 1.57, "Cu": 1.0, "O": -1.28}, "mean_basin_volumes_Å3": {"Ca": 11.1, "Cu": 11.1, "O": 12.3}}, "structure": {"cell": {"a": 5.408, "b": 11.029, "c": 3.143}, "sites": [["Ca", "4i", 0, 0.1357, 0], ["Cu", "4j", 0, 0.3775, 0.5], ["O", "4f", 0.25, 0.25, 0.5], ["O", "4h", 0.2461, 0, 0.5]], "relaxed_in": "r²SCAN", "starting_structure": "a calculated one from the Materials Project"}, "ground_state": {"method": "r²SCAN", "program": "our DFT code", "energy_above_hull_meV_per_atom": 57, "magnetic_order": "antiferromagnetic"}, "notes_on_the_results": {"notes": ["The remaining notes are on the crystal's structure and ground state.", "Another structure of this formula, one from the Materials Project in space group P4/mmm, lies 49 meV per atom below the crystal.", "Without a U, the gap in r²SCAN of a compound with moments on an open d shell can be several times too narrow."]}, "run_times": {"this_property": ["Our DFT code, r²SCAN single point with Bader charges (32 atoms, 108 k-points, spin-polarised): 42 s on 16 vCPUs (Intel Xeon)."]}}